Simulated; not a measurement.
{"formula": "CdZnTe2", "space_group": "R3m", "property": "point defect", "of": {"defect": "Cr on Zn's site"}, "method": {"name": "HSE06 supercell at one k-point, with the atoms held where r²SCAN+rVV10 left them after a search in PBEsol, and corrected for its size", "program": "VASP 6.6.1, with our DFT code for the band gap and the permittivities, and pydefect 0.10.1 for the correction", "known_error": "Twelve levels of V to Ni in five semiconductors, none an oxide or halide, lay 0.2 eV too near the valence band on average and up to 0.75."}, "notes": ["Charges from +4 to −2 were calculated, in a supercell of 48 atoms whose images lie 11.8 Å apart. There, at one mean-value k-point, away from Γ, VASP relaxed 39 defect structures with PBEsol, and then, with r²SCAN+rVV10, the best at each charge that the defect held. A relaxation stops, often at its first step in the second functional, once it is predicted to gain under 4 meV more in the first or 8 meV in the second, and that gain is counted. One that runs out of steps may have up to 50 meV left. The size correction (after Kumagai and Oba) uses a static permittivity of 10.5 to 10.7 by axis.", "Where Cr has a partly filled d or f shell, its levels are less sure, since its structures and spins come from semilocal functionals, and a hybrid too can misplace such a shell.", "Only the nearest neighbours are listed, so longer bonds may be left out.", "The remaining notes are on the crystal's structure and ground state.", "The gap in r²SCAN+rVV10 is typically 20 to 30% too narrow, by our tests.", "With spin–orbit coupling a gap in r²SCAN+rVV10 is usually too narrow, so it needn't be nearer the real one than the gap without."], "values": {"host_band_gap_eV": 1.69, "stable_charges": [0, -1], "transition_levels": [{"charges": "0/-1", "above_valence_band_eV": 1.22, "below_conduction_band_eV": 0.47}]}, "structure": {"cell": {"a": 4.446, "c": 21.933}, "sites": [["Cd", "3a", 0, 0, 0], ["Zn", "3a", 0, 0, 0.4977], ["Te", "3a", 0, 0, 0.128], ["Te", "3a", 0, 0, 0.6176]], "relaxed_in": "r²SCAN+rVV10", "starting_structure": "a calculated one from the Alexandria database"}, "ground_state": {"method": "r²SCAN+rVV10", "program": "our DFT code", "energy_above_hull_meV_per_atom": 21, "magnetic_order": "none"}, "notes_on_the_results": {"notes": ["VASP then ran HSE06 on six of the defect's structures and on the perfect cell, with the atoms held. Those are the states that were stable in r²SCAN or might become so, with any other spin that lay lowest in PBEsol but that neither of the two could hold, and the hybrid hasn't tested any other charge. The valence-band top is the perfect cell's highest level, moved by r²SCAN's step from its k-point to the true top, and the gap of 1.7 eV is HSE06's by our DFT code. These values leave out spin–orbit coupling, which narrows the ground state's gap by 0.27 eV.", "As the Fermi level rises through the gap, the defect's charge goes from 0 to −1. (0/−1) lies 1.22 eV above the valence-band top and 0.47 eV below the conduction-band bottom. No positive state was found to be stable in the gap (though the crossing (+1/0) lies only 0.04 eV inside the valence band).", "Counting from the valence-band top, the study from r²SCAN+rVV10's energies, in the same gap, has (+1/0) at 0.25 eV; (0/−1) at 1.17 eV.", "At a charge of 0, with four unpaired electrons and 94% of the atoms' spin on one Cr, it has 4 Te at 2.68 to 2.75 Å, where Zn had 4 Te at 2.63 to 2.69 Å. At a charge of −1, with five unpaired electrons and 94% of the atoms' spin on one Cr, it has 4 Te at 2.74 Å, where Zn had 4 Te at 2.63 to 2.69 Å.", "In HSE06 some of the charge is in a band at a charge of +4, +2 and −2, so those are left out.", "The remaining notes are on the crystal's structure and ground state.", "Another structure of this formula, one from the Materials Project in space group I-42d, lies 18 meV per atom below the crystal."]}, "run_times": {"this_property": ["Our DFT code, r²SCAN single point, 2 runs (4 atoms): 6 s (108 k-points) and 7 s (338 k-points) on 4 vCPUs (AMD EPYC).", "Our DFT code, r²SCAN single point with band energies, 3 runs (4 atoms): from 4 s (108 k-points, bands at 3 k-points) to 15 s (196 k-points, bands at 4 k-points) on 4 vCPUs (AMD EPYC), summing to 27 s.", "Our DFT code, HSE06 single point (4 atoms, 108 k-points): 17 s on 16 vCPUs (AMD EPYC).", "Our DFT code, r²SCAN DFPT Γ-point phonons, permittivity and Born charges with their ground state (4 atoms, 196 k-points, 784-point k-mesh for the density and further k-points of its own for the field's response): 33 s on 16 vCPUs (AMD EPYC).", "pydefect, finite-size charge corrections, 45 runs: 2 to 4 s each on 4 vCPUs (AMD EPYC), summing to 2.2 min.", "Its runs, timed or not, include those on the perfect crystal, and the semilocal search for the defect's structures."]}}